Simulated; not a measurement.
{"formula": "Sn3Te2Se", "space_group": "C2/c", "property": "electric field gradients and quadrupole couplings", "method": {"name": "r²SCAN+rVV10", "program": "dft", "known_error": "These runs use's own PAW data, which differ from the ground state's."}, "notes": ["The gradients are for atoms at rest. Vzz is the tensor's principal value of largest size. A site's number counts its element's sites in the structure's order.", "Spin–orbit coupling is left out, which can move the gradients at and beside Sn and Te. In our tests it moved some heavy elements' by next to nothing, and Bi's in Bi₂Se₃ by over half."], "caution": "Some of these results are doubtful; see the notes after them.", "values": {"sites": {"Sn1": {"Vzz_1e21_V_per_m2": 6.99, "asymmetry": 0.16}, "Sn2": {"Vzz_1e21_V_per_m2": -3.48, "asymmetry": 0.26}, "Te1": {"Vzz_1e21_V_per_m2": -2.11, "asymmetry": 0.56}, "Te2": {"Vzz_1e21_V_per_m2": -4.28, "asymmetry": 0.89}, "Se": {"Vzz_1e21_V_per_m2": 2.97, "asymmetry": 0.46, "Vzz_axis": "at 25° to its shortest bond (to Sn)"}}}, "structure": {"cell": {"a": 7.583, "b": 13.255, "c": 7.619, "beta": 109.68}, "sites": [["Sn", "4c", 0.25, 0.25, 0], ["Sn", "8f", 0.2346, 0.079, 0.5027], ["Te", "4e", 0, 0.2575, 0.25], ["Te", "4e", 0, 0.582, 0.25], ["Se", "4e", 0, 0.9101, 0.25]], "relaxed_in": "r²SCAN+rVV10", "starting_structure": "a calculated one from the Alexandria database"}, "ground_state": {"method": "r²SCAN+rVV10", "program": "dft", "energy_above_hull_meV_per_atom": 29, "magnetic_order": "none"}, "notes_on_the_results": {"notes": ["By Löwdin's projections in the DFT code, Se's p orbital along the axis of Vzz holds 1.47 electrons, and the two across it 1.51 each on average. These counts move charge from anions to cations, so they compare only between sites with like neighbours, and to about 0.03 electron. In our tests an imbalance of under 0.2 electron followed the gradient poorly.", "At Sn1, Sn2, Te1 and Te2, a coarser mesh of k-points may change the gradient by up to a quarter, or by 0.04 × 10²¹ V/m² where it is small.", "Where the asymmetry is near 1, Vzz's sign and axis say little.", "The remaining notes are on the crystal's structure and ground state.", "Another structure of this formula, one from the Materials Project in space group P-3m1, lies 9 meV per atom below the crystal.", "The ground state's bands, in r²SCAN+rVV10, touch or overlap only slightly, and that functional can close a real gap."]}, "run_times": {"this_property": ["r²SCAN+rVV10 single point with electric field gradients (12 atoms, 576 k-points): 54 s on 16 vCPUs (Intel Xeon).", "r²SCAN+rVV10 single point with electric field gradients on a coarser k-mesh as a check (12 atoms, 294 k-points): 2.3 min on 4 vCPUs (Intel Xeon).", "r²SCAN+rVV10 single point (12 atoms, 5×5×5 k-mesh): 13 s on 16 vCPUs (AMD EPYC).", "Together these used 27 vCPU-minutes."]}}